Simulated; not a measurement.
{"formula": "ErCuS2", "space_group": "Pnma", "property": "point defect", "of": {"defect": "S vacancy", "site": ["S", "4c", 0.2956, 0.25, 0.2595]}, "method": {"name": "DD-RSH-CAM supercell at one k-point, with the atoms held where r²SCAN left them after a search in PBEsol, and corrected for its size", "program": "VASP 6.6.1, with our DFT code for the band gap and the permittivities, and pydefect 0.10.1 for the correction", "known_error": "Seven anion vacancies' levels were 0.2 eV from measured ones on average."}, "notes": ["Only the nearest neighbours are listed, so longer bonds may be left out.", "The remaining notes are on the crystal's structure and ground state.", "Er is calculated as trivalent, with its 4f electrons held in the core, so their moment and levels are left out. Its PAW file is pslibrary's, regenerated with an added f projector that was set by agreement with VASP.", "r²SCAN puts Cu's and Ag's filled d levels too high, so such a compound's gap is typically 0.6 to 1.1 eV too narrow, and can close."], "caution": "Some of these results are doubtful; see the notes after them.", "values": {"host_band_gap_eV": 3.06, "stable_charges": [2, 0], "further_charges_may_be_stable": true, "transition_levels": [{"charges": "+2/0", "above_valence_band_eV": 1.61, "below_conduction_band_eV": 1.45}]}, "structure": {"cell": {"a": 13.278, "b": 3.911, "c": 6.214}, "sites": [["Er", "4c", 0.1341, 0.25, 0.0003], ["Cu", "4c", 0.4556, 0.25, 0.1215], ["S", "4c", 0.2956, 0.25, 0.2595], ["S", "4c", 0.4603, 0.25, 0.744]], "relaxed_in": "r²SCAN", "starting_structure": "a measured one from the Crystallography Open Database"}, "ground_state": {"method": "r²SCAN", "program": "our DFT code", "energy_above_hull_meV_per_atom": 0, "magnetic_order_without_4f_moments": "none"}, "notes_on_the_results": {"notes": ["Charges from +2 to −2 were calculated, in a supercell of 64 atoms whose images lie 10.0 Å apart. There, at one mean-value k-point, away from Γ, VASP relaxed 13 defect structures with PBEsol, and then, with r²SCAN, the best at each charge that the defect held. A relaxation stops, often at its first step in the second functional, once it is predicted to gain under 4 meV more in the first or 8 meV in the second, and that gain is counted. One that runs out of steps may have up to 50 meV left. The size correction (after Kumagai and Oba) uses a static permittivity of 13.3 to 16.1 by axis. Of two sites it is on the one that is lowest at a charge of +2, by 0.29 eV in PBEsol. Its other charges were started only there, and on another site its levels may differ.", "VASP then ran DD-RSH-CAM on five of the defect's structures and on the perfect cell, with the atoms held. Those are the states that were stable in r²SCAN or might become so, and the hybrid hasn't tested any other charge. The valence-band top is the perfect cell's highest level, moved by r²SCAN's step from its k-point to the true top, and the gap of 3.1 eV is DD-RSH-CAM's by our DFT code. The 4f electrons of Er are held in the core, so any band edge, level or trapping that they would bring is left out. DD-RSH-CAM's share of exact exchange falls from 100% at short range to 14% at long range, which is the inverse of the crystal's electronic permittivity, and is half way between at 0.4 Å. In our tests DD-RSH-CAM gives Cu₂O its measured gap, but makes those of CuCl, CuBr and CuI 0.5 to 0.8 eV too wide.", "As the Fermi level rises through the gap, the defect's charge seems to go from +2 to 0. (+2/0) lies 1.61 eV above the valence-band top and 1.45 eV below the conduction-band bottom. It takes more than one electron at once, but there the charge +1 lies 0.06 eV higher, so near that a negative U isn't shown. No negative state was found to be stable in the gap (though the crossing (0/−1) lies only 0.12 eV inside the conduction band).", "Counting from the valence-band top, the study from r²SCAN's energies, in HSE06's gap of 2.7 eV, has (+2/0) at 1.26 eV. That puts (+2/0) 1.39 eV below HSE06's conduction-band bottom.", "At a charge of +2, its nearest Cu (at first 2.29 Å away) moves about 0.7 Å outwards, and its 3 nearest Er (at first 2.63 to 2.68 Å away) move about 0.3 Å outwards. At a charge of 0, one Cu atom nearby moves 1.2 Å towards the site, and then has 1 S at 2.59 Å and 3 Er at 2.94 to 3.03 Å.", "The study in r²SCAN has these doubts, which the hybrid hasn't tested. A separate search, for the crystal's doping limits, found this defect lower, with a formation energy at the valence-band top of 5.16 eV at a charge of −1, 7.54 eV at −2 and 10.59 eV at −3, though perhaps on another site. So a stable charge or a level may be missing or wrong here."]}, "run_times": {"this_property": ["Our DFT code, r²SCAN DFPT permittivity and Born charges with their ground state (16 atoms, 48 k-points, 384-point k-mesh for the field's response in a reduced basis): 4.0 min on 16 vCPUs (AMD EPYC).", "Our DFT code, RPA@r²SCAN dielectric matrix at one q-point with its ground state (16 atoms, 4 k-points, 1,346 empty bands, 150 eV screening cutoff): 2.1 min on 16 vCPUs (Intel Xeon).", "Our DFT code, DD-RSH-CAM single point (16 atoms, 30 k-points): 68 s on 16 vCPUs (AMD EPYC).", "Our DFT code, DD-RSH-CAM's screened stand-in single point with band energies (16 atoms, 30 k-points, bands at 4 k-points): 3.6 min on 16 vCPUs (Intel Xeon).", "Our DFT code, r²SCAN single point (16 atoms, 30 k-points): 10 s on 4 vCPUs (AMD EPYC).", "Our DFT code, HSE06 single point with band energies (16 atoms, 30 k-points, bands at 4 k-points): 2.3 min on 16 vCPUs (AMD EPYC).", "Our DFT code, r²SCAN single point with band energies (16 atoms, 64 k-points, bands at 4 k-points): 19 s on 4 vCPUs (AMD EPYC).", "Our DFT code, r²SCAN DFPT Γ-point phonons, permittivity and Born charges with their ground state (16 atoms, 48 k-points, 384-point k-mesh for the field's response in a reduced basis): 8.5 min on 16 vCPUs (AMD EPYC).", "pydefect, finite-size charge corrections, 19 runs: 2 to 4 s each on 4 vCPUs, summing to 46 s.", "Its runs, timed or not, include those on the perfect crystal, and the semilocal search for the defect's structures."]}}